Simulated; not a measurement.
{"formula": "Ba4AuO", "space_group": "P2_1/m", "property": "Bader charges", "method": {"name": "r²SCAN, with Bader's analysis of the density", "program": "our DFT code", "known_error": "In our tests on over 100 crystals, our DFT code's and VASP's mean charges of an element differed by 0.01 e in the median, and by about 0.3 e at most, in perchlorates, where our DFT code's match a calculation with all the electrons."}, "notes": ["Sites are numbered by element in the order of the structure's list, and are given only where an element's atoms differ by 0.05 e or more.", "A Bader charge is not an oxidation state: in a salt it's usually smaller, and in an alloy it also counts how the atoms share the space.", "Our own script averages the atoms' charges, and gives any maximum of the density on a bond between two like atoms of a non-metal or metalloid to those atoms.", "The values leave out spin–orbit coupling."], "caution": "Some of these results are doubtful; see the notes after them.", "structure": {"cell": {"a": 7.777, "b": 9.648, "c": 7.546, "beta": 88.97}, "sites": [["Ba", "2e", 0.2023, 0.25, 0.3261], ["Ba", "2e", 0.8506, 0.25, 0.7341], ["Ba", "4f", 0.3045, 0.0331, 0.7772], ["Au", "2e", 0.5227, 0.25, 0.0281], ["O", "2e", 0.1632, 0.25, 0.6548]], "relaxed_in": "r²SCAN", "starting_structure": "a calculated one from the Alexandria database"}, "values": {"mean_charges_e": null}, "ground_state": {"method": "r²SCAN", "program": "our DFT code", "energy_above_hull_meV_per_atom": 24, "magnetic_order": "none"}, "notes_on_the_results": {"notes": ["A run for this analysis departs from the ground state's: a moment differs by 0.17 μB. So one of the two isn't converged, or they are in different states. For that reason its figures, which follow, don't count as the crystal's values.", "Bader charges, in e, as each element's mean: Ba +0.75, Au −1.52 and O −1.50.", "Where an element's atoms differ, their charges by site are: Ba1 +0.59, Ba2 +0.65 and Ba3 +0.89.", "The atoms' regions have mean volumes, in Å³, of: Ba 52.9, Au 51.6 and O 20.0.", "The remaining notes are on the crystal's structure and ground state.", "The crystal's relaxation moved far from the starting structure.", "No moments are counted, by the atomic spheres and the net moment, but the run that gives the ground state's energy is spin-polarised, which the real crystal may not be. Its spin density's absolute value adds up to 0.19 μB per atom. Other results here may be for a state without spin."]}, "run_times": {"this_property": ["Our DFT code, r²SCAN single point with Bader charges (12 atoms, 160 k-points, spin-polarised): 2.8 min on 16 vCPUs (AMD EPYC)."]}}